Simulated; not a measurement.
{"series": "Interstitial H, in a stack of amorphous HfO₂ between TaN(001) electrodes, by its depth", "what_changes": "its depth", "about": "These values are gathered from the members' own records, and the series may have further members that aren't given here. A pair of members is compared in the methods that have both. The methods disagree on it if two put it in opposite orders, each by more than any stated margin, and it's otherwise too close to tell if one is within that margin. Signs are counted likewise. A percentage is null where the mean size is within the margin. Agreement between methods doesn't show that they're right.", "quantities": [{"quantity": "the formation energy at the electrode's Fermi level, with atoms from their elements, in eV", "methods_and_checks": ["Plane-wave PAW DFT, with waves that fade out about a cutoff of 510 eV and end at 561, a shifted 2×2×1 k-mesh and 0.2 eV of Gaussian smearing, extrapolated to none. The meta-GGA r²SCAN relaxed all the atoms, and so did the screened hybrid HSE06 for a defect that was put over 3.5 Å into the oxide. The other values, with the meta-GGA LAK's and the GGA PBEsol's, are single points on r²SCAN's structures. Each functional's last run had a search for lower electronic states, and a free spin unless a note says otherwise. A hybrid gives the oxide the widest gap of these, and is the least suited to the metal. Against 10 measured barriers for electrons, in stacks with stoichiometric interfaces, HSE06 was 1.34 eV off on average (42% of their size), mostly too low. That failed our check, as it did no better between like cases than predicting no change. Against 8 measured barriers for electrons, in stacks with oxidised interfaces, HSE06 was 0.80 eV off on average (25% of their size), mostly too low. That failed our check, as it did no better between like cases than predicting no change. A defect's shift of the barrier had the measured sign in 9 of 9 cases in HSE06, as a median over sites, though 7 of those medians were under 0.1 eV. No formation energy or size of a shift was checked. The members also differ in their sites' own bonding. The cell is neutral, so any charge on the defect comes from the electrodes, whose Fermi level sets it. Every value is for this cell's 8.0 × 10¹³ defects per cm², with no correction to a lone defect. Inside the oxide that density favours smaller charges, lowers a positive defect's levels and raises a negative one's. No value has vibrations or temperature. "], "members": [{"member": "3.2 Å inside the electrode from interface 1", "note": "In r²SCAN the bonding also changed over 5 Å from the defect (Ta21–O204 and O204–Hf249), which is particular to this model, and the bands' shifts include that dipole.", "HSE06": 1.45, "LAK": 1.57, "r²SCAN": 1.47, "PBEsol": 1.35}, {"member": "2.1 Å from the electrode's outer plane at interface 1", "note": "The barrier's shift is this form's, and not the defect's in general. In r²SCAN another form, in which no atom has left its site, is 0.22 eV higher, and at this cell's density shifts it by −0.04 eV instead of +0.11.", "HSE06": -0.53, "LAK": -0.65, "r²SCAN": -0.6, "PBEsol": -0.41}, {"member": "7.7 Å from the electrode's outer plane at interface 1, in the amorphous HfO₂", "note": "In HSE06 the spins of far atoms differ from the clean stack's, which adds noise to that energy.", "HSE06": 0.39, "LAK": 0.16, "r²SCAN": 0.29}], "agreement": {"margin": 0.05, "all methods": {"on_each_member's_sign": {"agree": 3, "disagree": 0}, "on_each_pair's_order": {"agree": 3, "disagree": 0}}, "LAK against HSE06": {"on_each_member's_sign": {"agree": 3, "disagree": 0}, "on_each_pair's_order": {"agree": 3, "disagree": 0}, "mean_difference": -0.0767, "mean_absolute_difference_as_percent_of_the_mean_size": 19.8, "mean_absolute_difference_in_changes_between_members_as_percent_of_their_mean_size": 17.7}, "r²SCAN against HSE06": {"on_each_member's_sign": {"agree": 3, "disagree": 0}, "on_each_pair's_order": {"agree": 3, "disagree": 0}, "mean_difference": -0.05, "mean_absolute_difference_as_percent_of_the_mean_size": 8.0, "mean_absolute_difference_in_changes_between_members_as_percent_of_their_mean_size": 6.1}, "PBEsol against HSE06": {"on_each_member's_sign": {"agree": 2, "disagree": 0}, "on_each_pair's_order": {"agree": 1, "disagree": 0}, "mean_difference": 0.01, "mean_absolute_difference_as_percent_of_the_mean_size": 11.1, "mean_absolute_difference_in_changes_between_members_as_percent_of_their_mean_size": 11.1}}}, {"quantity": "the shift of the electron barrier at the nearer interface, in eV", "methods_and_checks": ["Plane-wave PAW DFT, with waves that fade out about a cutoff of 510 eV and end at 561, a shifted 2×2×1 k-mesh and 0.2 eV of Gaussian smearing, extrapolated to none. The meta-GGA r²SCAN relaxed all the atoms, and so did the screened hybrid HSE06 for a defect that was put over 3.5 Å into the oxide. The other values, with the meta-GGA LAK's and the GGA PBEsol's, are single points on r²SCAN's structures. Each functional's last run had a search for lower electronic states, and a free spin unless a note says otherwise. A hybrid gives the oxide the widest gap of these, and is the least suited to the metal. Against 10 measured barriers for electrons, in stacks with stoichiometric interfaces, HSE06 was 1.34 eV off on average (42% of their size), mostly too low. That failed our check, as it did no better between like cases than predicting no change. Against 8 measured barriers for electrons, in stacks with oxidised interfaces, HSE06 was 0.80 eV off on average (25% of their size), mostly too low. That failed our check, as it did no better between like cases than predicting no change. A defect's shift of the barrier had the measured sign in 9 of 9 cases in HSE06, as a median over sites, though 7 of those medians were under 0.1 eV. No formation energy or size of a shift was checked. The members also differ in their sites' own bonding. The cell is neutral, so any charge on the defect comes from the electrodes, whose Fermi level sets it. Every value is for this cell's 8.0 × 10¹³ defects per cm², with no correction to a lone defect. Inside the oxide that density favours smaller charges, lowers a positive defect's levels and raises a negative one's. No value has vibrations or temperature. "], "members": [{"member": "3.2 Å inside the electrode from interface 1", "note": "In r²SCAN the bonding also changed over 5 Å from the defect (Ta21–O204 and O204–Hf249), which is particular to this model, and the bands' shifts include that dipole.", "HSE06": -0.03, "LAK": -0.02, "r²SCAN": -0.02, "PBEsol": -0.02}, {"member": "2.1 Å from the electrode's outer plane at interface 1", "note": "The barrier's shift is this form's, and not the defect's in general. In r²SCAN another form, in which no atom has left its site, is 0.22 eV higher, and at this cell's density shifts it by −0.04 eV instead of +0.11.", "HSE06": 0.11, "LAK": 0.11, "r²SCAN": 0.11, "PBEsol": 0.11}], "agreement": {"margin": 0.02, "all methods": {"on_each_member's_sign": {"agree": 1, "disagree": 0, "too_close_to_tell": 1}, "on_each_pair's_order": {"agree": 1, "disagree": 0}}, "LAK against HSE06": {"on_each_member's_sign": {"agree": 1, "disagree": 0, "too_close_to_tell": 1}, "on_each_pair's_order": {"agree": 1, "disagree": 0}, "mean_difference": 0.005, "mean_absolute_difference_as_percent_of_the_mean_size": 7.1, "mean_absolute_difference_in_changes_between_members_as_percent_of_their_mean_size": 7.1}, "r²SCAN against HSE06": {"on_each_member's_sign": {"agree": 1, "disagree": 0, "too_close_to_tell": 1}, "on_each_pair's_order": {"agree": 1, "disagree": 0}, "mean_difference": 0.005, "mean_absolute_difference_as_percent_of_the_mean_size": 7.1, "mean_absolute_difference_in_changes_between_members_as_percent_of_their_mean_size": 7.1}, "PBEsol against HSE06": {"on_each_member's_sign": {"agree": 1, "disagree": 0, "too_close_to_tell": 1}, "on_each_pair's_order": {"agree": 1, "disagree": 0}, "mean_difference": 0.005, "mean_absolute_difference_as_percent_of_the_mean_size": 7.1, "mean_absolute_difference_in_changes_between_members_as_percent_of_their_mean_size": 7.1}}}]}